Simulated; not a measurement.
{"formula": "MgAl2O4", "space_group": "Fd-3m", "property": "a dopant's or impurity's charge states, levels and formation energy", "of": {"defect": "Ba on Al's site"}, "series": ["Guests on Al's site in MgAl2O4 (Fd-3m)", "Ba on Al's site in different crystals"], "results": {"r²SCAN": {"method": {"name": "r²SCAN supercell at one k-point, searched from several starting structures in PBEsol, corrected for its size, and set against HSE06's band edges, with the energies of the states that are stable or nearly so from a larger supercell of 182 atoms", "program": "VASP 6.6.1 for the supercells and the alignment of the band edges, and our DFT code for the host's permittivities, gap in HSE06 and competing phases, with our own scripts for the search, the relaxations and the size correction", "known_error": "As it's run here, 23 levels of single acceptors were 0.20 eV from measured ones on average, or 48% of their mean depth, and mostly too deep. It gave no value for 1 more, which may be the harder ones. The tests of the method as it's run here weren't blind: the calculation, and our rules for which values count, were refined after results on those cases had been seen, though nothing was fitted to them. With earlier builds and no larger supercell, a blind test missed our pass mark on 15 acceptors, whose depths were 0.20 eV from measured ones on average (75% of the mean depth), and mostly too large. Localised holes have come out as much as 0.8 eV too deep, which for Zn in Ga₂O₃ was 108% of the measured depth. Formation energies were checked only for 8 interstitial 3d metals in Si, and were 0.43 eV (16%) from measured ones on average, and mostly too low.", "formation_energies": "They are VASP's, all lowered by 0.04 eV, which is our DFT code's difference from it on single points at a charge of −1, each with its own elements. That is because VASP's PAW files here are lighter."}, "values": {"host_band_gap_in_HSE06_eV": 7.18, "stable_charges": [0, -1], "further_charges_may_be_stable": true, "transition_levels": [{"charges": "0/-1", "rests_on": "the carrier's orbital in the distorted cell without it, which avoids self-interaction", "above_valence_band_eV": 2.27, "below_conduction_band_eV": 4.91, "kind": "hole localised at the defect"}], "formation_energy_with_fermi_level_at_valence_band_top_eV": {"0": 7.08, "-1": 9.35, "-2": 17.28}, "formation_energy_with_fermi_level_in_mid_gap_eV": 5.76, "growth_for_these_energies": {"favours_the_defect": "most", "chemical_potentials_from_elements_at_0_K_eV": {"Ba": -5.34, "Al": -6.77}, "in_equilibrium_with": ["O₂ gas at 1000 K and 1 bar", "solid MgO from the Materials Project", "solid BaAl₂O₄ from the Materials Project"]}, "unpaired_electrons": {"0": 1, "-1": 0}, "capture_of_a_carrier": {"charge_before": 0, "captures": "electron", "zero_phonon_line_eV": 4.91, "relaxation_energy_eV": 1.03, "mean_phonon_energy_meV": 71, "huang_rhys_factor": 14.5, "classical_barrier_to_nonradiative_capture_eV": 3.64, "emission_peak_if_radiative_eV": 3.88, "emission_width_at_300_K_eV": 0.68}}, "bader_charges": {"method": "Bader's partition of r²SCAN's density in our DFT code, on VASP's structures and spins, in units of e. They are usually much smaller than formal charges.", "by_the_cell's_charge": {"−1": {"guest": 1.42, "atom_that_it_replaces": 2.59, "nearest_neighbours": [{"element": "O", "count": 6, "mean_charge": -1.68, "in_the_perfect_crystal": -1.73}]}}}, "second_code": {"method": "Our DFT code repeated the stable states in r²SCAN as single points on VASP's structures and spins, with its own PAW files and its own energies of the elements. It then searched each for a lower electronic state, with the spin free and the atoms held. The structures, the band edges, any change in a larger supercell and any hydrogen-like estimate are taken from the first calculation, so those aren't checked. For a localised carrier only the closed shell at its structure was repeated, since its energy is taken from that.", "levels_above_valence_band": {"(0/−1)": {"VASP_eV": 2.27, "dft_eV": 2.26, "difference_as_percent_of_the_gap": -0.2}}, "formation_energy_from_the_elements_in_mid_gap": {"VASP_eV": 7.24, "dft_eV": 7.19, "difference_as_percent": -0.6}, "search_by_charge": {"−1": "It found no state more than 0.05 eV lower."}}}, "HSE06": {"method": {"name": "HSE06 supercell at one k-point, with the atoms relaxed from where r²SCAN left them after a search in PBEsol, and also from where the other hybrid did, and corrected for its size, with r²SCAN's changes of energy in a larger supercell of 182 atoms", "program": "Our DFT code, after the semilocal runs in VASP 6.6.1, with our own scripts for the search, the relaxations and the size correction", "known_error": "As it's run here, 22 levels of single acceptors were 0.12 eV from measured ones on average, or 29% of their mean depth. It gave no value for 2 more, which may be the harder ones. The tests of the method as it's run here weren't blind: the calculation, and our rules for which values count, were refined after results on those cases had been seen, though nothing was fitted to them. It usually binds a localised hole less deeply than the study in r²SCAN does."}, "values": {"host_band_gap_eV": 7.18, "stable_charges": [2, 1, 0, -1], "further_charges_may_be_stable": true, "transition_levels": [{"charges": "+2/+1", "above_valence_band_eV": 0.31, "below_conduction_band_eV": 6.87}, {"charges": "+1/0", "above_valence_band_eV": 1.07, "below_conduction_band_eV": 6.11}, {"charges": "0/-1", "above_valence_band_eV": 1.59, "below_conduction_band_eV": 5.59}], "capture_of_a_carrier": {"charge_before": 0, "captures": "electron", "zero_phonon_line_eV": 5.59, "relaxation_energy_eV": 1.13, "mean_phonon_energy_meV": 73, "huang_rhys_factor": 15.5, "classical_barrier_to_nonradiative_capture_eV": 4.41, "emission_peak_if_radiative_eV": 4.46, "emission_width_at_300_K_eV": 0.72}}}, "DD-RSH-CAM": {"method": {"name": "DD-RSH-CAM supercell at one k-point, with the atoms relaxed from where r²SCAN left them after a search in PBEsol, and also from where the other hybrid did, and corrected for its size, with r²SCAN's changes of energy in a larger supercell of 182 atoms", "program": "Our DFT code, after the semilocal runs in VASP 6.6.1, with our own scripts for the search, the relaxations and the size correction", "known_error": "As it's run here, 20 levels of single acceptors were 0.53 eV from measured ones on average, or 122% of their mean depth, and mostly too deep. We count that as a miss. It gave no value for 4 more, which may be the harder ones. The tests of the method as it's run here weren't blind: the calculation, and our rules for which values count, were refined after results on those cases had been seen, though nothing was fitted to them. Localised holes have come out over 1 eV too deep, which for Li in MgO is over 150% of the measured depth."}, "values": {"host_band_gap_eV": 9.23, "stable_charges": [2, 1, 0, -1], "further_charges_may_be_stable": true, "transition_levels": [{"charges": "+2/+1", "above_valence_band_eV": 1.74, "below_conduction_band_eV": 7.5}, {"charges": "+1/0", "above_valence_band_eV": 2.57, "below_conduction_band_eV": 6.66}, {"charges": "0/-1", "above_valence_band_eV": 2.96, "below_conduction_band_eV": 6.27}], "capture_of_a_carrier": {"charge_before": 0, "captures": "electron", "zero_phonon_line_eV": 6.27, "relaxation_energy_eV": 1.39, "mean_phonon_energy_meV": 69, "huang_rhys_factor": 20.1, "classical_barrier_to_nonradiative_capture_eV": 4.28, "emission_peak_if_radiative_eV": 4.88, "emission_width_at_300_K_eV": 0.78}}}}, "agreement": "The functionals r²SCAN, HSE06 and DD-RSH-CAM agree that this defect can turn negative (an acceptor level), but not on whether it can also turn positive (a donor level): in r²SCAN it is stable at a charge of 0 and −1; in HSE06 and DD-RSH-CAM at +2, +1, 0 and −1. A level counts here however deep it is, and needn't dope the crystal. In r²SCAN a state at a disputed charge isn't counted, so that difference may not be real. Further charges may be stable in each. Of the levels that can be compared, (+2/+1) differs most: HSE06 and DD-RSH-CAM put it 4% and 19% of the way up their gaps, and differ by 15% of the gap. These results aren't independent: the hybrids start from r²SCAN's structures and spins, or from each other's, and try no other charge, and r²SCAN takes HSE06's band edges.", "formation_energy_from_the_elements_in_mid_gap": {"about": "The guest comes from its element at 0 K, and any atom that it replaces returns to its own, so no compound limits their chemical potentials. The Fermi level is in the middle of HSE06's gap, and each method has its own lowest charge there. The elements have r²SCAN's structures and magnetic orders in each method, but for weak moments and moves worth under 0.05 eV, and any change that r²SCAN found in a larger supercell is added in each. Unless it's noted otherwise, the r²SCAN and rev-vdW-DF2 values are VASP's, shifted by our DFT code's difference from it on single points in r²SCAN. The HSE06 value comes from the same code and supercells as its levels, with no dispersion forces. The rev-vdW-DF2 value comes from single points in VASP on r²SCAN's structures and spins, at each charge within 0.5 eV of the lowest in r²SCAN. HSE06's and rev-vdW-DF2's formation energies haven't been checked against measurements.", "r²SCAN": {"program": "VASP, shifted towards our DFT code", "charge": -1, "energy_eV": 7.19}, "HSE06": {"program": "our DFT code", "charge": -1, "energy_eV": 7.09, "by_charge_with_fermi_level_at_valence_band_top_eV": {"+2": 7.72, "+1": 8.03, "0": 9.1, "−1": 10.69}}, "rev-vdW-DF2": {"program": "VASP, shifted towards our DFT code", "charge": -1, "energy_eV": 6.94}, "agreement": {"on_the_sign": "they agree", "spread_eV": 0.25, "spread_as_percent_of_the_mean_size": 4}}, "explaining_quantities": {"about": "These are for the first supercell, and the charges that came out stable, except those whose energy is only an estimate. Each functional relaxes from the last one's structure, and stops once it's predicted to gain under 8 meV more (16 in r²SCAN, after its first step), so distances may be a few hundredths of an Å off its own minimum, or still the last one's. One k-point can split bonds that should be equal, by as much as 6% for a soft centre in a narrow gap, and so a splitting of that size doesn't show a real distortion. A guest's move off its site may be false too. Orbitals are Kohn–Sham ones at the supercell's one k-point, which misses the band edges, and count from that functional's own valence-band top with no correction for the cell's charge, so they aren't transition levels. The nearest atoms needn't all be bonded.", "host_band_edges_on_r²SCAN's_structure_with_the_mean_potentials_aligned": {"r²SCAN": {"valence_band_top_eV": 0.0, "conduction_band_bottom_eV": 6.2}, "HSE06": {"valence_band_top_eV": -0.86, "conduction_band_bottom_eV": 6.32}}, "host_static_permittivity_in_r²SCAN_principal_values": [8.0, 8.0, 8.0], "r²SCAN": {"moments_and_shares": "within VASP's atomic spheres", "nearest_atoms_of_the_replaced_atom_Å": {"O": [1.92, 1.92, 1.92, 1.92, 1.92, 1.92]}, "by_charge": {"0": {"nearest_atoms_Å": {"O": [2.27, 2.3, 2.38, 2.4, 2.41, 2.43]}, "guest_off_its_site_Å": 0.08, "largest_move_of_a_host_atom_Å": 0.55, "percent_of_the_trapped_carrier_on_the_guest": 17}, "-1": {"nearest_atoms_Å": {"O": [2.41, 2.41, 2.41, 2.42, 2.44, 2.46], "Al": [3.01]}, "guest_off_its_site_Å": 0.05, "largest_move_of_a_host_atom_Å": 0.59, "the_cell's_moment_μB": 0, "highest_filled_orbital": {"eV": 1.0, "percent_on_the_guest": 14}, "lowest_empty_orbital": {"eV": 6.66, "percent_on_the_guest": 13}}}}, "HSE06": {"moments_and_shares": "Hirshfeld's and Voronoi's, in our DFT code", "nearest_atoms_of_the_replaced_atom_Å": {"O": [1.92, 1.92, 1.92, 1.92, 1.92, 1.92]}, "by_charge": {"+2": {"nearest_atoms_Å": {"O": [2.28, 2.28, 2.28, 2.28, 2.28, 2.28]}, "guest_off_its_site_Å": 0.0, "largest_move_of_a_host_atom_Å": 0.39, "the_cell's_moment_μB": 1, "moment_on_the_guest_μB": 0.11, "highest_filled_orbital": {"eV": -0.04, "percent_on_the_guest": 3}, "lowest_empty_orbital": {"eV": 1.43, "percent_on_the_guest": 11}}, "+1": {"nearest_atoms_Å": {"O": [2.28, 2.28, 2.29, 2.29, 2.38, 2.39]}, "guest_off_its_site_Å": 0.02, "largest_move_of_a_host_atom_Å": 0.51, "the_cell's_moment_μB": 2, "moment_on_the_guest_μB": 0.24, "highest_filled_orbital": {"eV": 0.49, "percent_on_the_guest": 8}, "lowest_empty_orbital": {"eV": 1.62, "percent_on_the_guest": 12}}, "0": {"nearest_atoms_Å": {"O": [2.26, 2.29, 2.36, 2.37, 2.39, 2.41]}, "guest_off_its_site_Å": 0.08, "largest_move_of_a_host_atom_Å": 0.53, "the_cell's_moment_μB": 1, "moment_on_the_guest_μB": 0.14, "highest_filled_orbital": {"eV": 0.84, "percent_on_the_guest": 10}, "lowest_empty_orbital": {"eV": 2.11, "percent_on_the_guest": 16}}, "-1": {"nearest_atoms_Å": {"O": [2.39, 2.39, 2.39, 2.4, 2.42, 2.44]}, "guest_off_its_site_Å": 0.05, "largest_move_of_a_host_atom_Å": 0.57, "the_cell's_moment_μB": 0, "highest_filled_orbital": {"eV": 1.05, "percent_on_the_guest": 13}, "lowest_empty_orbital": {"eV": 7.72, "percent_on_the_guest": 10}}}}, "DD-RSH-CAM": {"moments_and_shares": "Hirshfeld's and Voronoi's, in our DFT code", "nearest_atoms_of_the_replaced_atom_Å": {"O": [1.91, 1.91, 1.91, 1.91, 1.91, 1.91]}, "by_charge": {"+2": {"nearest_atoms_Å": {"O": [2.3, 2.33, 2.33, 2.33, 2.34, 2.36]}, "guest_off_its_site_Å": 0.2, "largest_move_of_a_host_atom_Å": 0.53, "the_cell's_moment_μB": 1, "moment_on_the_guest_μB": 0.08, "highest_filled_orbital": {"eV": 0.01, "percent_on_the_guest": 6}, "lowest_empty_orbital": {"eV": 4.71, "percent_on_the_guest": 10}}, "+1": {"nearest_atoms_Å": {"O": [2.3, 2.31, 2.36, 2.36, 2.4, 2.41]}, "guest_off_its_site_Å": 0.2, "largest_move_of_a_host_atom_Å": 0.53, "the_cell's_moment_μB": 2, "moment_on_the_guest_μB": 0.17, "highest_filled_orbital": {"eV": 0.5, "percent_on_the_guest": 10}, "lowest_empty_orbital": {"eV": 4.98, "percent_on_the_guest": 9}}, "0": {"nearest_atoms_Å": {"O": [2.3, 2.36, 2.37, 2.39, 2.41, 2.44]}, "guest_off_its_site_Å": 0.19, "largest_move_of_a_host_atom_Å": 0.56, "the_cell's_moment_μB": 1, "moment_on_the_guest_μB": 0.09, "highest_filled_orbital": {"eV": 0.84, "percent_on_the_guest": 12}, "lowest_empty_orbital": {"eV": 5.13, "percent_on_the_guest": 11}}, "-1": {"nearest_atoms_Å": {"O": [2.39, 2.39, 2.39, 2.4, 2.42, 2.44]}, "guest_off_its_site_Å": 0.05, "largest_move_of_a_host_atom_Å": 0.57, "the_cell's_moment_μB": 0, "highest_filled_orbital": {"eV": 1.11, "percent_on_the_guest": 14}, "lowest_empty_orbital": {"eV": 9.84, "percent_on_the_guest": 9}}}}}, "structure": {"host": {"relaxed_in": "r²SCAN", "relaxed_by": "our DFT code", "origin_choice": 2, "cell": {"a": 8.085}, "sites": [["Mg", "8a", 0.125, 0.125, 0.125], ["Al", "16d", 0.5, 0.5, 0.5], ["O", "32e", 0.2636, 0.2636, 0.2636]], "starting_structure": "a measured one from the Crystallography Open Database"}, "defect_in_r²SCAN": {"supercell_vectors_Å": [[-8.085, -4.042, 4.042], [-4.042, 4.042, 8.085], [-4.042, 8.085, -4.042]], "the_16_nearest_atoms_from_the_guest_by_charge_Å": {"0": [["O", 2.23, 0.3, 0.27], ["O", -2.28, -0.22, -0.22], ["O", -0.34, -0.25, -2.34], ["O", 0.2, 0.33, 2.37], ["O", -0.35, -2.37, -0.26], ["O", 0.2, 2.4, 0.3], ["Al", 2.03, 0.16, 2.22], ["Al", -0.17, -2.12, -2.15], ["Al", 2.05, 2.24, 0.12], ["Al", -2.16, -0.06, -2.14], ["Al", -2.19, -2.14, -0.06], ["Al", 0.01, 2.18, 2.17], ["Mg", 3.02, -1.02, -1.02], ["Mg", 0.91, 1.06, -3.05], ["Mg", 0.94, -3.05, 1.04], ["Mg", -1.05, -0.98, 3.09]], "-1": [["O", 0.28, 0.34, 2.37], ["O", 2.37, 0.34, 0.27], ["O", -2.38, -0.25, -0.31], ["O", -0.3, -0.25, -2.39], ["O", -0.31, -2.4, -0.32], ["O", 0.27, 2.43, 0.26], ["Al", 2.13, 0.17, 2.12], ["Al", -2.18, -2.11, -0.13], ["Al", -0.12, -2.11, -2.19], ["Al", -2.14, -0.07, -2.15], ["Al", 0.09, 2.19, 2.13], ["Al", 2.14, 2.19, 0.07], ["Mg", -1.0, -0.96, 3.04], ["Mg", 0.99, -3.04, 0.98], ["Mg", 3.05, -0.96, -1.0], ["Mg", -3.08, 1.05, 0.95]]}}}, "notes": {"on all the methods": ["Charges from +3 to −3 were calculated, in a supercell of 84 atoms whose images lie 9.9 Å apart. There, at one mean-value k-point, away from Γ, VASP relaxed 64 defect structures with PBEsol, and then, with r²SCAN, the best at each charge that the defect held. A relaxation stops, often at its first step in the second functional, once it is predicted to gain under 4 meV more in the first or 8 meV in the second (16 after its first step), and that gain is counted. One that runs out of steps may have up to 50 meV left. The size correction (after Kumagai and Oba) uses a static permittivity of 8.0. Of the structures in PBEsol, 28 began from random distortions, at charges of +3, +2, +1, 0 and −1. Where PBEsol left other forms near the best there, the lowest few were relaxed in r²SCAN too. Last, three in PBEsol began from the best structure of a nearby charge. That stage found no clearly lower state that is counted.", "Only the nearest neighbours are listed, so longer bonds may be left out.", "Every value leaves out spin–orbit coupling, which in r²SCAN hardly changes the host's gap.", "The host was relaxed with its symmetry kept. On a coarser k-mesh that both codes took, VASP's gap with the supercell's PAW files differs from our DFT code's in HSE06 by −0.018 eV (−0.3%), and in DD-RSH-CAM by −0.079 eV (−0.9%). The conduction-band bottom is set by our DFT code's gap, so depths below it from VASP's cells would change by as much against VASP's own.", "DD-RSH-CAM's share of exact exchange comes from the electronic permittivity in r²SCAN, and wasn't made self-consistent. Fitted to the screening in the random-phase approximation on r²SCAN's bands, its inverse range is 1.50 Å⁻¹.", "The search can still miss a lower structure. In 91 settled defects of a random sample, twelve further random starting structures at each charge that they held lowered the least energy at some Fermi level by over 0.1 eV in 11, in r²SCAN's first supercell. The median of those falls was 0.4 eV (17% of the gap), and the largest 1.9 eV. Counting unstable charges too, 27 of 424 states fell by over 0.1 eV. This record's values include no such further random structures.", "To scale any error here, 0.1 eV is 1.4% of this crystal's gap in HSE06. The tests and other runs of ours that the methods' notes cite mostly used earlier builds of the programs."], "on r²SCAN": ["Aligned by the mean electrostatic potential, HSE06's valence-band top lies 0.86 eV below r²SCAN's, and its conduction-band bottom 0.11 eV above r²SCAN's, whose gap is 6.20 eV with the supercell's settings. Unless it is said below, a deep level stays put while those edges move, so its depth changes by that edge's shift.", "With r²SCAN, VASP also relaxed the states that are stable or nearly so in a larger supercell, of 182 atoms whose images lie 12.8 Å apart, and corrected them likewise. That changed their energies by −0.33 eV at 0, −0.26 eV at 0 with the hole trapped and −0.36 eV at −1. The results include those changes, while the structures and the relaxation that follows a capture are the first cell's. Any other charge takes the change of the nearest one that was repeated without a trapped carrier. Counting from the valence-band top, the first cell alone gave (0/−1) at 2.37 eV. A still larger cell might move the formation energy by up to as much again, either way.", "At the level (0/−1) the hole is localised on a pair of O that were 4.82 Å apart. Its energy is taken from the orbital that it empties, in the distorted cell with that orbital filled, since r²SCAN would spread it out, and moves with the valence-band top from r²SCAN to HSE06. It isn't known whether the defect can turn positive, since no starting structure put a second hole into the first one's distortion.", "At a charge of −1, it has 6 O at 2.41 to 2.46 Å, where Al had 6 O at 1.92 Å. At a charge of 0 the defect has the localised hole. It is shared by two O, which close from 4.82 to 4.57 Å and hold 41% and 29% of its orbital.", "At a charge of 0 the defect can capture an electron from the conduction-band bottom, which frees 4.91 eV. The atoms then move, by 1.6 amu^½ Å in mass-weighted distance, and give 1.03 eV to phonons, so the emission peaks at 3.88 eV. Of that relaxation, 0.44 eV is the correction for the cell's size, mostly for the ions' polarisation beyond it. The motion and its forces are only those within the cell. By the forces that set off that motion, the phonons' mean energy is 71 meV, and so the Huang–Rhys factor is 15. That makes the band 0.64 eV wide at half its height in the cold, and 0.68 eV at 300 K. The two states' parabolas cross 3.6 eV up, which is the classical barrier to capture without light. Any error in HSE06's gap passes into these energies. Stiff modes rule the phonons' mean energy, so the Huang–Rhys factor is a lower bound. In our tests of an earlier version of this method in GaN, emission peaks were 0.15 to 0.9 eV too low, or 4 to 26% of its gap.", "At a charge of +3 at least one starting structure didn't settle, or moved atoms too far out for this cell, and is left out. At a charge of +1, r²SCAN's own state would be stable. It is left out, since this method can't put a further hole's energy on the same footing as the trapped first one's, so the defect may well turn positive.", "These further numbers aren't settled. States at a charge of +2 and +1 aren't counted, since this method can't put a further, loosely held hole on the same footing as the trapped first one. If they are counted, then by r²SCAN's own states, at +3, +2, +1, 0, −1, −2 and −3, without the trapped one, (+2/+1) lies 0.67 eV above the valence-band top, and (+1/0) lies 1.32 eV above the valence-band top.", "By this method a hole also traps itself in the perfect crystal, by 0.67 eV, so no more than the rest of its depth binds it to the defect.", "With the Fermi level at the valence-band top, the formation energy is 25.67 eV at a charge of −3. By these runs that charge is never stable, and in a larger cell the defect may not keep it.", "O₂ is taken as no richer than at 1000 K and 1 bar, and all else is at 0 K.", "The supercell's shape and volume were held, and the strain around this Ba reaches its images, so the formation energies may be too high or too low.", "HSE06 often makes so wide a gap too narrow, by a few tenths of an eV or, in the widest, by over 2 eV, so levels may lie further from one edge or both than is given, and one just inside the true gap may be missed. The edges' error also passes into the formation energies of charged states, and of those with a shallow or localised carrier.", "The chemical potentials rest on energies at 0 K in r²SCAN, by our DFT code, of the elements, the host and any competing phases, each relaxed within its symmetry and searched for lower magnetic states in small cells. Those phases were picked from lists of known and predicted crystals by earlier calculations and learned potentials' estimates, so one may have been missed. Unmeasured cells that seem to be only the host with a little of the guest weren't counted."], "on HSE06": ["Our DFT code then relaxed the perfect cell and eleven of the defect's structures in HSE06, on the same lattice. The perfect cell's atoms hardly moved. The valence-band top and the gap of 7.18 eV are HSE06's by our DFT code for the crystal's own cell, whose atoms were relaxed likewise, but on a k-mesh and with its symmetry kept. That hardly changed the gap.", "At each structure's end our DFT code searched for a lower electronic state, with the net spin free. The atoms were held in that search, so it can miss a state that is lower only once they have moved. At a charge of −3 the state that counts is that search's, with opposed moments and no net spin, and lies 0.04 eV below the state with no net spin from which the search began, which is part of its gain on relaxing.", "At a charge of +3 the defect was also relaxed from the structure and spin that it has in DD-RSH-CAM, which gave the state that counts, whose gain on relaxing is from there. At a charge of +2 the defect was also relaxed from the structure and spin that it has in DD-RSH-CAM, which gave no clearly lower state that it holds tightly. At a charge of +1 the defect was also relaxed from the structure and spin that it has in DD-RSH-CAM, which gave no clearly lower state that it holds tightly.", "With r²SCAN, VASP also relaxed the states that are stable or nearly so in a larger supercell, of 182 atoms whose images lie 12.8 Å apart, and corrected them likewise. That changed their energies by −0.26 eV at 0 and −0.36 eV at −1. HSE06 wasn't run in that cell, and its energies at those charges are given the same changes. Any other charge takes the change of the nearest one that was repeated without a trapped carrier. Where its own hole is spread and not trapped, that state takes the change of the one without it.", "As the Fermi level rises through the gap, the defect's charge goes from +2 to +1, then 0, then −1. (+2/+1) lies 0.31 eV above the valence-band top and 6.87 eV below the conduction-band bottom. (+1/0) lies 1.07 eV above the valence-band top and 6.11 eV below the conduction-band bottom. (0/−1) lies 1.59 eV above the valence-band top and 5.59 eV below the conduction-band bottom.", "Counting from the valence-band top, the study from r²SCAN's energies, in the same gap, has (0/−1) at 2.27 eV. That study's energy at a charge of 0 isn't plain r²SCAN's, whose self-interaction tends to spread a carrier. The trapped hole's energy is taken from its orbital, as calculated in the same structure without that carrier.", "At a charge of −1, it has 6 O at 2.39 to 2.44 Å, where Al had 6 O at 1.92 Å. At a charge of 0, with one unpaired electron and 69% of the atoms' spin on two O, it has 6 O at 2.26 to 2.41 Å, where Al had 6 O at 1.92 Å. At a charge of +1, with two unpaired electrons and 85% of the atoms' spin on four O and one Ba, it has 6 O at 2.28 to 2.39 Å, where Al had 6 O at 1.92 Å. At a charge of +2, with one unpaired electron and 83% of the atoms' spin on six O, it has 6 O at 2.28 Å, where Al had 6 O at 1.92 Å.", "The defect's own relaxation in HSE06 gained 0.14 eV at +3, 0.06 eV at +2, 0.12 eV at +1, 0.01 eV at 0, 0.02 eV at −1, 0.01 eV at −2 and 0.05 eV at −3. With self-interaction taken out, the study in r²SCAN traps a hole 2.27 eV from the valence-band top, at a charge of 0. Methods can differ by half an eV or more on such a carrier, even on one structure.", "At a charge of 0 the defect can capture an electron from the conduction-band bottom, which frees 5.59 eV. The atoms then move, by 1.6 amu^½ Å in mass-weighted distance, and give 1.13 eV to phonons, so the emission peaks at 4.46 eV. Of that relaxation, 0.45 eV is the correction for the cell's size, mostly for the ions' polarisation beyond it. The motion and its forces are only those within the cell. By the forces that set off that motion, the phonons' mean energy is 73 meV, and so the Huang–Rhys factor is 15. That makes the band 0.68 eV wide at half its height in the cold, and 0.72 eV at 300 K. The two states' parabolas cross 4.4 eV up, which is the classical barrier to capture without light. Any error in HSE06's gap passes into these energies. Stiff modes rule the phonons' mean energy, so the Huang–Rhys factor is a lower bound. This hybrid's light, as it's calculated here, wasn't checked against measurement.", "At a charge of +3 at least one starting structure didn't settle, or moved atoms too far out for this cell, and is left out.", "No starting structure put a second hole into the first one's distortion, so a state with two may lie lower than any here, which would deepen its level or add one.", "HSE06 often makes so wide a gap too narrow, by a few tenths of an eV or, in the widest, by over 2 eV, so levels may lie further from one edge or both than is given, and one just inside the true gap may be missed.", "The search can miss holes that are trapped on separate anions, and the hybrid was given a further start for them only where its notes say so, on one choice of atoms. So a state with several holes may lie lower than any here, by some tenths of an eV or more, which would move or add levels on the valence band's side."], "on DD-RSH-CAM": ["Our DFT code then relaxed the perfect cell and ten of the defect's structures in DD-RSH-CAM, on the same lattice. The perfect cell's atoms moved by up to 0.01 Å, which gained 0.05 eV, and the defect's structures were given the same moves beforehand. The valence-band top and the gap of 9.24 eV are DD-RSH-CAM's by our DFT code for the crystal's own cell, whose atoms were relaxed likewise, but on a k-mesh and with its symmetry kept. That narrowed the gap by 0.02 eV. DD-RSH-CAM's share of exact exchange falls from 100% at short range to 34% at long range, which is the inverse of the crystal's electronic permittivity, and is half way between at 0.3 Å.", "At each structure's end our DFT code searched for a lower electronic state, with the net spin free. The atoms were held in that search, so it can miss a state that is lower only once they have moved. At a charge of +3 the state that counts is that search's, with opposed moments and no net spin, and lies 0.93 eV below the state with no net spin from which the search began, which is part of its gain on relaxing. At a charge of −3 the state that counts is that search's, with opposed moments and no net spin, and lies 0.04 eV below the state with no net spin from which the search began, which is part of its gain on relaxing.", "At a charge of +2 the defect was also relaxed from the structure and spin that it has in HSE06, which gave no clearly lower state that it holds tightly. At a charge of +1 the defect was also relaxed from the structure and spin that it has in HSE06, which gave no clearly lower state that it holds tightly.", "With r²SCAN, VASP also relaxed the states that are stable or nearly so in a larger supercell, of 182 atoms whose images lie 12.8 Å apart, and corrected them likewise. That changed their energies by −0.26 eV at 0 and −0.36 eV at −1. DD-RSH-CAM wasn't run in that cell, and its energies at those charges are given the same changes. Any other charge takes the change of the nearest one that was repeated without a trapped carrier. Where its own hole is spread and not trapped, that state takes the change of the one without it.", "As the Fermi level rises through the gap, the defect's charge goes from +2 to +1, then 0, then −1. (+2/+1) lies 1.74 eV above the valence-band top and 7.50 eV below the conduction-band bottom. (+1/0) lies 2.57 eV above the valence-band top and 6.66 eV below the conduction-band bottom. (0/−1) lies 2.96 eV above the valence-band top and 6.27 eV below the conduction-band bottom.", "Counting from the valence-band top, the study from r²SCAN's energies, in HSE06's gap of 7.2 eV, has (0/−1) at 2.27 eV. That puts (0/−1) 4.91 eV below HSE06's conduction-band bottom. That study's energy at a charge of 0 isn't plain r²SCAN's, whose self-interaction tends to spread a carrier. The trapped hole's energy is taken from its orbital, as calculated in the same structure without that carrier.", "At a charge of −1, it has 6 O at 2.39 to 2.44 Å, where Al had 6 O at 1.91 Å. At a charge of 0, with one unpaired electron and 75% of the atoms' spin on one O, it has 6 O at 2.30 to 2.44 Å, where Al had 6 O at 1.91 Å. At a charge of +1, with two unpaired electrons and 76% of the atoms' spin on two O, it has 6 O at 2.30 to 2.41 Å, where Al had 6 O at 1.91 Å. At a charge of +2, with one unpaired electron and 81% of the atoms' spin on three O, it has 6 O at 2.30 to 2.36 Å, where Al had 6 O at 1.91 Å.", "At a charge of +3 it can rearrange, but the best such structure that was found misses being stable by 0.15 eV where it comes nearest: it has 6 O at 2.25 to 2.41 Å, where Al had 6 O at 1.91 Å, and lies 0.6 Å off the site, and 4 O atoms have moved 0.7 to 0.8 Å off their sites, and two O have formed a bond of 1.45 Å.", "The defect's own relaxation in DD-RSH-CAM gained 1.50 eV at +3, 0.81 eV at +2, 0.68 eV at +1, 0.18 eV at 0, 0.03 eV at −1, 0.02 eV at −2 and 0.07 eV at −3. With self-interaction taken out, the study in r²SCAN traps a hole 2.27 eV from the valence-band top, at a charge of 0. Methods can differ by half an eV or more on such a carrier, even on one structure.", "At a charge of 0 the defect can capture an electron from the conduction-band bottom, which frees 6.27 eV. The atoms then move, by 2.7 amu^½ Å in mass-weighted distance, and give 1.39 eV to phonons, so the emission peaks at 4.88 eV. Of that relaxation, 0.44 eV is the correction for the cell's size, mostly for the ions' polarisation beyond it. The motion and its forces are only those within the cell. By the forces that set off that motion, the phonons' mean energy is 69 meV, and so the Huang–Rhys factor is 20. That makes the band 0.73 eV wide at half its height in the cold, and 0.78 eV at 300 K. The two states' parabolas cross 4.3 eV up, which is the classical barrier to capture without light. Any error in DD-RSH-CAM's gap passes into these energies. Stiff modes rule the phonons' mean energy, so the Huang–Rhys factor is a lower bound. This hybrid's light, as it's calculated here, wasn't checked against measurement.", "At a charge of +3 at least one starting structure didn't settle, or moved atoms too far out for this cell, and is left out.", "No starting structure put a second hole into the first one's distortion, so a state with two may lie lower than any here, which would deepen its level or add one.", "In our tests on oxides of Zn, Cd or main-group metals, DD-RSH-CAM's gap was usually wider than the measured one, in nine of them by 0.7 eV on average. So this gap may be too wide, and levels may lie nearer one edge or both than is given.", "The search can miss holes that are trapped on separate anions, and the hybrid was given a further start for them only where its notes say so, on one choice of atoms. So a state with several holes may lie lower than any here, by some tenths of an eV or more, which would move or add levels on the valence band's side."]}, "run_times": ["HSE06 single point, with a search for lower states, in our DFT code, 2 runs (84 atoms): 79 to 163 s each on 8 vCPUs (AMD EPYC).", "HSE06 relaxation, with a search for lower states, in our DFT code, 12 runs (84 atoms): 75 to 2,958 s each on 8 vCPUs (AMD EPYC, Intel Xeon).", "HSE06 band edges of the host in our DFT code (14 atoms): 12 s on 16 vCPUs (AMD EPYC).", "HSE06 relaxation of the host's own cell in our DFT code (14 atoms): 20 s on 8 vCPUs (AMD EPYC).", "HSE06 band edges of the host in our DFT code (14 atoms): 80 s on 8 vCPUs (Intel Xeon).", "DD-RSH-CAM single point, with a search for lower states, in our DFT code, 2 runs (84 atoms): 159 to 335 s each on 8 vCPUs (AMD EPYC).", "DD-RSH-CAM relaxation, with a search for lower states, in our DFT code, 11 runs (84 atoms): 305 to 6,639 s each on 8 vCPUs (AMD EPYC, Intel Xeon).", "DD-RSH-CAM band edges of the host in our DFT code (14 atoms): 18 s on 16 vCPUs (AMD EPYC).", "DD-RSH-CAM relaxation of the host's own cell in our DFT code (14 atoms): 108 s on 8 vCPUs (Intel Xeon).", "DD-RSH-CAM band edges of the host in our DFT code (14 atoms): 52 s on 8 vCPUs (AMD EPYC).", "HSE06 single point of a reference in our DFT code, 2 runs (1 atoms): 11 to 19 s each on 8 vCPUs (AMD EPYC).", "r²SCAN single point, with a search for lower states, in our DFT code, 3 runs (84 atoms): 31 to 40 s each on 8 vCPUs (AMD EPYC).", "r²SCAN single point of a reference in our DFT code, 2 runs (1 atoms): 2 to 3 s each on 8 vCPUs (AMD EPYC)."]}